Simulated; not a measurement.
{"formula": "Zr3Mn2Fe", "space_group": "P4/mmm", "property": "optical response and colour of a metal", "method": {"name": "r²SCAN", "program": "dft", "known_error": "In our tests on 21 metals, its reflectance near 633 nm missed the measured one by 4 percentage points in the median, but by 19 to 28 in copper, TiN and AuAl₂, and in an earlier test by 38 in VN."}, "notes": ["The spectrum is that of independent particles, without local fields or spin–orbit coupling. The free electrons' damping isn't calculated, but taken as 0.1 eV. The transitions between bands are smeared by 0.1 eV, and their lifetimes, which would smooth peaks and dips, are left out.", "A reflectance is a flat surface's at normal incidence, and the colour is that of its mirror reflection in daylight. They and ε are means over polarisations. The film is free-standing and has that mean ε, and the sunlight is AM1.5G. The sphere is far smaller than the wavelength, and a value for a range is a mean over photon energy.", "These are the figures of the magnetic order that is given, and can change much with that order. The plasma energy and colour can be far off if the moments are false.", "The lowest plasmon is taken as the first energy at which ε₁ rises through zero with an ε₂ under 2, or under 5 if that zero is sharp. The strongest peak of energy loss can lie far higher. Over 8 eV ε₁ often grazes zero, so the plasmon can be many eV wide, and another zero could have counted. Its energy hasn't been tested against measurement.", "The remaining notes are on the crystal's structure and ground state.", "r²SCAN puts the magnetic metals Cr, Fe and Co too low in energy beside many of their compounds, so one that has been made can seem unstable, most of all where that element is among its competing phases.", "r²SCAN can give a metal moments that are too large, or that the real one lacks, and can choose the wrong order.", "r²SCAN's large moments on Mn made several metals' volumes over 5% too large in our tests."], "structure": {"cell": {"a": 3.233, "c": 10.427}, "sites": [["Zr", "1a", 0, 0, 0], ["Zr", "2g", 0, 0, 0.3494], ["Mn", "2h", 0.5, 0.5, 0.1759], ["Fe", "1d", 0.5, 0.5, 0.5]], "relaxed_in": "r²SCAN", "starting_structure": "a guess, made by putting other elements into a known structure and scaling its cell"}, "values": {"unscreened_plasma_energy_of_free_electrons_eV": 4.87, "least_unscreened_plasma_energy_over_polarisations_eV": 3.92, "polarisation_of_plasmon_and_onset": "across c", "lowest_plasmon_eV": 16.24, "interband_onset_eV": null, "reflectance_percent": {"450 nm": 45, "550 nm": 44, "633 nm": 48, "650 nm": 49}, "permittivity_at_633_nm": {"ε1": -0.74, "ε2": 13}, "interband_ε2": {"0.5 eV": 63, "0.75 eV": 33, "1 eV": 21, "1.25 eV": 19, "1.5 eV": 17, "2 eV": 13, "3 eV": 14, "5 eV": 9.9}, "plasmonic_quality_−ε1/ε2_at_633_nm": 0.06, "colour_CIELAB": {"L*": 73, "a*": 2, "b*": 0, "C*": 2}, "sunlight_absorbed_by_an_opaque_piece_percent": 42, "daylight_through_a_10_nm_film_percent": 33, "width_of_hyperbolic_range_eV": 0.0, "absorption_of_a_small_sphere_in_water_um2_per_um3": {"400 to 700 nm": 17, "700 to 1350 nm": 7.1}, "mean_interband_ε2_from_800_to_2500_nm": 27}, "ground_state": {"method": "r²SCAN", "program": "dft", "energy_above_hull_meV_per_atom": 119, "magnetic_order": "ferrimagnetic"}, "notes_on_the_results": {"notes": ["The free electrons' plasma energy is 4.87 eV (5.3 across c and 3.9 along c). The plasmon is given for light polarised across c, where the crystal conducts best. That polarisation's ε₁ first rises through zero at 1.99 eV, but with an ε₂ of 12 that is too damped to count as a plasmon. The lowest zero that is sharp, or has little loss, is the plasmon at 16.24 eV.", "For light polarised across c, the ε₂ of the transitions between bands is already over 1 at 0.3 eV, the lowest energy that is looked at, so no onset is given. A clear window, in which it stays under 1 just above the plasmon, is looked for only where the plasmon lies under 5 eV.", "At 633 nm, depending on the polarisation, it reflects 47% across c and 50% along c, a contrast of 4 points by the unrounded values.", "The absorption of a small sphere of it in water has no strong, clear peak between 0.5 and 5 eV, but rises to 54 μm² per μm³ by 5 eV. The sphere's plasmon needs ε₁ near −3.5 and a small ε₂.", "From 2.00 eV to 2.15 eV, ε₁ is negative for one polarisation and positive for another. But to count as hyperbolic it has to be larger in size than ε₂ in both, and no such range is 0.05 eV wide. Within that stretch it comes nearest at 2.03 eV, where ε is 0.55 + 12i across c and −0.68 + 15i along c."]}, "run_times": {"this_property": ["r²SCAN single point with independent-particle optics (6 atoms, 968 k-points, 484-point k-mesh for the optics, 110 bands, k·p interpolation between the k-points, spin-polarised): 2.5 min on 4 vCPUs (AMD EPYC)."]}}